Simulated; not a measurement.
{"formula": "RbScS2", "space_group": "R-3m", "property": "phonon spectrum", "method": {"name": "harmonic phonons by finite displacements in r²SCAN", "program": "The DFT code for the forces and phonopy 4.13 for the interpolation, with our own scripts for the force constants and sums", "known_error": "In our tests of r²SCAN on insulators without moments, the highest optical frequency at Γ, without any longitudinal shift, was typically 1.3% from the measured one (91 crystals) and the entropy at 298 K 1.2% (62), with nine in ten within about 6 and 4%, but one soft polar mode was 30% too low."}, "notes": ["The force constants are from frozen waves at 8 distinct wavevectors, on a superlattice that is at least 15 Å across.", "The LO–TO splitting is from Born charges and ε∞ found by perturbation theory with r²SCAN.", "The optical frequencies at Γ are without the shift of the longitudinal modes.", "The sums over the modes are given whether or not the crystal survives to each temperature, and leave out anharmonicity and thermal expansion.", "An instability between the calculated wavevectors could be missed, as could a weak one to a uniform strain.", "The Debye temperature is that of a Debye spectrum with the same mean frequency, and can lie far from the usual one, which rests on the sound waves.", "The dispersion's lines are in the reciprocal axes of the conventional cell, and run from Γ up to the wave that doubles the primitive cell. A point with * is interpolated, which is least sure for the lowest branches, and can make a real mode imaginary. At ζ = 0 the longitudinal modes have their shift for that direction.", "Wavevectors q are in the reciprocal axes of the conventional cell.", "The remaining notes are on the crystal's structure and ground state.", "The gap in r²SCAN is typically 20 to 30% too narrow, by our tests."], "values": {"has_imaginary_modes": false, "highest_frequency_cm-1": 369, "optical_frequencies_at_gamma_cm-1": [87, 87, 141, 210, 210, 213, 213, 294, 331], "highest_longitudinal_frequency_at_gamma_cm-1": 369, "frequencies_at_zone_boundary_cm-1": {"q = (0, 0, 3/2)": [60, 60, 63, 63, 114, 116, 211, 211, 213, 213, 300, 369], "q = (0, 1/2, 1)": [68, 82, 95, 139, 150, 203, 205, 216, 224, 252, 289, 301], "q = (1/2, 0, 1/2)": [69, 90, 98, 138, 149, 202, 206, 215, 224, 253, 288, 305]}, "dispersion_cm-1": {"(ζ, 0, 0)": {"ζ = 0": [0, 0, 0, 87, 87, 141, 210, 213, 213, 294, 331, 354], "ζ = 3/8*": [67, 89, 95, 127, 142, 192, 210, 214, 237, 250, 275, 324], "ζ = 3/4": [58, 63, 88, 110, 133, 160, 211, 214, 234, 273, 292, 322], "ζ = 9/8*": [55, 61, 79, 83, 102, 129, 209, 214, 221, 267, 302, 349], "ζ = 3/2": [68, 82, 95, 139, 150, 203, 205, 216, 224, 252, 289, 301]}, "(ζ, ζ, 0)": {"ζ = 0": [0, 0, 0, 87, 87, 141, 210, 213, 213, 294, 331, 354], "ζ = 1/6*": [60, 83, 88, 121, 139, 165, 212, 217, 236, 275, 277, 325], "ζ = 1/4": [74, 88, 92, 145, 168, 200, 213, 228, 231, 263, 267, 294], "ζ = 1/3*": [86, 87, 88, 152, 202, 202, 220, 222, 223, 266, 267, 278], "ζ = 1/2": [68, 82, 95, 139, 150, 203, 205, 216, 224, 252, 289, 301]}, "(0, 0, ζ)": {"ζ = 0": [0, 0, 0, 87, 87, 172, 210, 210, 213, 213, 294, 369], "ζ = 3/8*": [17, 17, 31, 85, 85, 167, 210, 210, 213, 213, 295, 369], "ζ = 3/4*": [33, 33, 60, 80, 80, 156, 210, 210, 213, 213, 297, 369], "ζ = 9/8*": [48, 48, 72, 72, 89, 137, 211, 211, 213, 213, 299, 369], "ζ = 3/2": [60, 60, 63, 63, 114, 116, 211, 211, 213, 213, 300, 369]}}, "density_of_states": {"bin_width_cm-1": 20, "percent_of_modes": [0, 0, 2, 9, 15, 2, 6, 7, 2, 3, 19, 8, 5, 9, 5, 4, 2, 1, 0]}, "mean_frequency_cm-1": 184, "mean_frequency_by_element_cm-1": {"Rb": 86, "Sc": 200, "S": 224}, "debye_temperature_of_the_mean_frequency_K": 352, "widest_gap_cm-1": 0, "zero_point_energy_meV_per_atom": 34.1, "vibrational_free_energy_meV_per_atom": {"50 K": 34, "100 K": 30, "200 K": 13, "298 K": -16, "600 K": -145, "1000 K": -375}, "vibrational_entropy_J_per_K_mol_atoms": {"50 K": 3.2, "100 K": 10.4, "200 K": 23.0, "298 K": 31.9, "600 K": 48.7, "1000 K": 61.3}, "isochoric_heat_capacity_J_per_K_mol_atoms": {"50 K": 6.5, "100 K": 14.6, "200 K": 21.2, "298 K": 23.1, "600 K": 24.5, "1000 K": 24.8}, "isochoric_specific_heat_at_298_K_J_per_g_K": 0.476, "mean_on_site_force_constant_N_per_m": {"Rb": 41, "Sc": 121, "S": 101}, "rms_displacement_along_one_axis_at_298_K_Å": {"Rb": 0.119, "Sc": 0.088, "S": 0.089}, "rms_displacement_along_one_axis_at_0_K_Å": {"Rb": 0.05, "Sc": 0.047, "S": 0.051}, "rms_displacement_by_axis_at_298_K_Å": {"Rb": {"c": 0.109, "perpendicular to c": 0.124}, "Sc": {"c": 0.091, "perpendicular to c": 0.087}, "S": {"c": 0.089, "perpendicular to c": 0.089}}}, "structure": {"cell": {"a": 3.85, "c": 22.754}, "sites": [["Rb", "3a", 0, 0, 0], ["Sc", "3b", 0, 0, 0.5], ["S", "6c", 0, 0, 0.2278]], "relaxed_in": "r²SCAN", "starting_structure": "a measured one from the Crystallography Open Database"}, "ground_state": {"method": "r²SCAN", "program": "dft", "energy_above_hull_meV_per_atom": 0, "magnetic_order": "none"}, "notes_on_the_results": {"notes": ["The zone's boundary is listed only where a wave doubles the cell. The softest mode there has 51% of its kinetic energy on S and 49% on Sc, and moves the atoms mostly perpendicular to c. Sc moves furthest.", "The spectrum has no gap wider than 6 cm⁻¹."]}, "run_times": {"this_property": ["r²SCAN single point, 19 runs: from 10 s (4 atoms, 256 k-points) to 28 s (8 atoms, 128 k-points) on 4 vCPUs (AMD EPYC), summing to 6.5 min.", "r²SCAN single point, 15 runs (16 atoms, 64 k-points): 12 to 18 s each on 16 vCPUs (AMD EPYC), summing to 3.5 min.", "r²SCAN DFPT permittivity and Born charges with their ground state (4 atoms, 196 k-points, further k-points of its own for the field's response): 25 s on 4 vCPUs (AMD EPYC).", "phonopy, phonon spectrum and thermal properties from given force constants (4 atoms): 2 s on 4 vCPUs (Intel Xeon).", "phonopy, phonon density of states from given force constants (4 atoms): 1 s on 4 vCPUs (Intel Xeon).", "phonopy, phonon dispersion from given force constants (4 atoms): 2 s on 4 vCPUs (Intel Xeon).", "Together these used 84 vCPU-minutes."]}}